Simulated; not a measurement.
{"formula": "SrZn2Al3", "space_group": "P6/mmm", "property": "orbital make-up of the electronic states", "method": {"name": "r²SCAN, with Löwdin's projections of the states", "program": "our DFT code", "known_error": "In our tests on 61 crystals, our DFT code and VASP agreed within 0.05 eV on a centre and 1 point on a share nine times in ten, but another choice of orbitals often changes a share by 10 to 60% of itself, and typically moves a centre by 0.1 eV, or by 0.3 for an early metal's d and 0.7 for a metal's p."}, "notes": ["Our DFT code projects the states on free atoms' orbitals, made orthogonal by Löwdin's method, and our own script averages over energy, so counts and shares are approximate.", "A shell's centre is the mean energy of the middle 80% of its filled states, over all its element's atoms, and its marks are the means around their 10% and 90% points. Its count includes its share of the bonds, so a formally empty shell has one too.", "In our tests against measurement (in arXiv:1505.05245 and arXiv:2007.11150), r²SCAN put the d states of Zn and Cd 1.6 to 3.2 eV too high.", "Energies are from the Fermi level, and states are counted down to −17 eV. A shell may have gaps between its marks, so its centre is a mean and needn't be a level. Weight in a distant band can pull a mark far out, and the centre too.", "Densities of states are of both spins, and are converged to about 5%, except beside narrow peaks and in dips. Those at the Fermi level are averaged over about 0.1 eV, so beside a steep edge they take in its tail.", "The empty d shell of Sr is projected on for the shares, and not for the counts.", "The d shell of Sr is wide enough to take in part of the neighbours' states, so its weight at the Fermi level can be too high."], "caution": "Some of these results are doubtful; see the notes after them.", "values": {"filled_shells": {"Zn 3d": {"electrons_per_atom": 9.9, "centre_eV": -8.02, "lower_mark_eV": -8.3, "upper_mark_eV": -7.7}, "Al 3p": {"electrons_per_atom": 2.8, "centre_eV": -3.41, "lower_mark_eV": -7.7, "upper_mark_eV": -0.9}}, "states_at_the_fermi_level_per_eV_per_atom": 0.42, "mean_states_per_eV_per_atom_in_ranges_from_the_fermi_level": {"−1.5 to 0 eV": 0.3, "−0.3 to 0 eV": 0.37, "0 to 0.3 eV": 0.43, "0 to 1.5 eV": 0.36}, "shares_at_the_fermi_level_percent": {"Al 3p": 40, "Sr 4d": 18, "Zn 3d": 1, "the rest": 41}, "states_at_the_fermi_level_per_eV_per_atom_of_its_element": {"Sr 4d": 0.46, "Zn 3d": 0.015, "Al 3p": 0.34}}, "structure": {"cell": {"a": 5.685, "c": 4.201}, "sites": [["Sr", "1a", 0, 0, 0], ["Zn", "2c", "1/3", "2/3", 0], ["Al", "3g", 0.5, 0, 0.5]], "relaxed_in": "r²SCAN", "starting_structure": "a calculated one from the Alexandria database"}, "ground_state": {"method": "r²SCAN", "program": "our DFT code", "energy_above_hull_meV_per_atom": 50, "magnetic_order": "none"}, "notes_on_the_results": {"notes": ["Within 1.5 eV of the Fermi level the density of states, per eV and atom and averaged over about 0.1 eV, is highest (0.45) at +0.10 eV. Within 1.5 eV of the Fermi level it is lowest (0.24) at −0.65 eV.", "The rest of the states lies in shells that aren't named, such as most elements' outer s, or in no orbital, as between the atoms. At the Fermi level it is so large that the named shells are a poor description. Most metals' empty p shells aren't projected on, so their neighbours' counts and shares take in part of that weight."]}, "run_times": {"this_property": ["Our DFT code, r²SCAN single point with density of states, 2 runs (6 atoms, 441 k-points, 2,704-point k-mesh for the density of states): 17 s each on 4 vCPUs (AMD EPYC).", "Of these, the runs added for the analysis of the shells (methods run: r²SCAN) used 68 vCPU-seconds.", "Of these, the runs added for the analysis of the Fermi level (methods run: r²SCAN) used 68 vCPU-seconds.", "A calculation may also rest on runs that weren't added for it."]}}